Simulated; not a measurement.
{"fragment": "CH3C(CH3)CH3", "formula": "C4H9", "covered_by": "N*, 9 in the cell, or 7.2 a nm²", "face": "tetragonal WSi₂(112)", "about": "Part of a network of reactions for the thermal atomic layer deposition of WSi2 on itself. The slab was cut from the crystal at rev-vdW-DF2's lattice (a = 3.226, c = 7.858 Å), and is 8.4 Å thick, with its lowest 57% of atoms held and Si outermost. In rev-vdW-DF2 it had the lowest surface energy of 19 endings of 9 low-index faces that aren't polar, each in its smallest cell, at chemical potentials midway between those of the film's equilibria with its two neighbouring solids. In rev-vdW-DF2's tests of this slab with Cl, CO and an adatom, a finer k-mesh than the energies' moved an energy of adsorption by up to 0.005 eV (0.3%), a wider cell (where the site was the same) by 0.04 eV (2.4%), and more held layers by 0.09 eV (5.5%), where the percentages are of those energies' mean size. Its outer atoms shift off their symmetric places, in patterns that lie within 0.02 eV a cell of one another. The film is taken to be this form of the crystal, though it may grow in another, or be amorphous.", "method": "Plane-wave PAW DFT in our DFT code. rev-vdW-DF2 made the structures and vibrations, from starts that learned potentials proposed, and r²SCAN+rVV10, optB88-vdW and RPBE are single points on those structures. optB88-vdW is close kin to rev-vdW-DF2, so their agreement shows little. RPBE has no dispersion, so it binds large fragments too weakly, to the slab and to each other. A star marks what is adsorbed. Energies are electronic, with no zero-point energy unless they say so. PET-MAD ran with D3 dispersion. The slab is W24Si60, with its lowest 48 atoms held, in a cell of 1.24 nm² by 25 Å, with a dipole correction. Its k-mesh is 2×2 shifted for structures and 3×3 for energies, which are extrapolated from a Gaussian smearing of 0.2 eV. Each energy had a search for lower electronic states. rev-vdW-DF2's also tested for a magnet, and the other methods have spin only where it found one. In a bond or a structure the slab's atoms are marked (s) and the layer's (l), and z is from the slab's highest atom under the layer alone. Atoms count as bonded within 1.22 times the sum of their covalent radii plus 0.1 Å, and hollows of different stacking aren't told apart. Wavenumbers are with the slab held still, so by the reduced mass the stretch of a bond to one of its atoms is too low, by up to about half where that atom is much the lighter. The layer is held still too, so the stretch of a heavy atom's bond to one of its light atoms can be several times too low. The layer's copies are spectators, and whatever the equation names is added to them. Every structure has that same count, which stay whole on the slab but are arranged anew, and its energy is taken against the layer alone, as its own search arranged it, which needn't be the lowest way. What is added can squeeze the spectators into the rest of a small cell, which can cost more than on a wide face at this coverage. Only a metal atom that is added, bare or in a complex, may bond to spectators, and not if one of its ligands is their like. Any other bond to one counts as another species, and so as another step. Whether such a layer would form, or last at a process's temperature, isn't tested here.", "the_layer_alone_in_rev-vdW-DF2": {"copies_by_their_bonds": {"N to 2 Si and 1 W": 7, "N to 3 Si": 2}, "it_rebuilds_the_face": "It moves atoms of the slab by up to about 1.2 Å."}, "known_errors": ["Against 9 binding energies of H, O and small molecules on Ru, Rh and Ir, derived from measurements, the mean absolute error was 0.33 eV (29% of the mean size) in rev-vdW-DF2, 0.49 (43%) in r²SCAN+rVV10, 0.33 (29%) in optB88-vdW and 0.29 (25%) in RPBE. In rev-vdW-DF2, all of them were too strong. RPBE's error is mostly that of NH₃ and two alkanes, which it binds too weakly or not at all. In rev-vdW-DF2, 7 differences between them of over 0.2 eV (0.61 on average) were 25% off, and 100% had the right sign. So rev-vdW-DF2 missed our pass mark (0.2 eV and 25%, with differences under 50% off and 85% right in sign). Trends between faces are barely tested. No measured case had a halogen, a precursor or a large ligand, or was on Mo or a compound.", "That check is of clean faces. Among spectators only two values were checked, water's binding among O on Ru and CO's barrier to burning among O on Rh (with 0.44 of a layer, against the measured 0.5), and the mean absolute error was 0.18 eV (20% of the mean size) in rev-vdW-DF2, 0.33 (37%) in r²SCAN+rVV10, 0.18 (21%) in optB88-vdW and 0.27 (30%) in RPBE. These are too few for a pass.", "A lower arrangement may exist. A fragment that is no step's reactant has seldom had such a start.", "Of 161 random states and tops on covered faces, a search twice as long from another seed found one lower by over 0.1 eV for 29 (18%), by 1.12 eV at most, and only a higher one for 25. It found one for 1 of the 2 that had none.", "In 14 random cases with no spin in the narrower cells, VASP's r²SCAN+rVV10 gave the saddles' heights over their two ends within 0.008 eV of this program's on average (1.0% of their mean size), and 0.04 eV at worst."], "search": "The learned potential PET-MAD relaxed 124 starts, and then 64 changes to the lowest. Some were set aside, as it bonded to a spectator (3 starts); one of the slab's atoms left its site (2 starts); it broke up (1 start). Another learned potential relaxed the lowest again. DFT relaxed 2 of the proposed structures.", "reaction": "4 CH4(g) → CH3C(CH3)CH3* + 3.5 H2(g)", "its_energy_eV": {"covered": {"rev-vdW-DF2": 1.2, "r²SCAN+rVV10": 1.39, "optB88-vdW": 1.1, "RPBE": 2.55, "range": "1.45 eV, 93% of their mean size (0.29 eV without RPBE)", "signs": "agree"}, "clean": {"rev-vdW-DF2": 1.21, "r²SCAN+rVV10": 1.42, "optB88-vdW": 1.15, "RPBE": 2.53}}, "rise_from_the_clean_face_eV": {"rev-vdW-DF2": -0.01, "r²SCAN+rVV10": -0.03, "optB88-vdW": -0.05, "RPBE": 0.03, "range": "0.08 eV, of values near zero (0.04 eV without RPBE)", "signs": "too near zero to tell"}, "in_rev-vdW-DF2": {"bonded": "C to 1 Si", "bonded_on_the_clean_face": "C to 1 Si", "bonds_to_the_slab_Å": {"C5–Si(s)": [1.91]}, "own_bonds_Å": {"C1–C5": 1.54, "C5–C6": 1.53, "C5–C10": 1.54}, "bader_charge_e": -0.58, "bader_charges_e": {"C1": 0.0, "C5": -0.59, "C6": 0.01, "C10": 0.02}, "work_function_eV": {"the_layer_alone": 4.98, "with_it": 4.81}, "to_the_nearest_spectators_Å": ["H3–N(l) 2.42", "H2–N(l) 2.96", "H8–N(l) 2.99"], "structure_Å": "C1 0.00 0.00 2.39; H2 -0.29 -1.02 2.09; H3 0.90 0.29 1.83; H4 0.26 -0.03 3.46; C5 -1.15 0.99 2.18; C6 -0.75 2.40 2.66; H7 0.18 2.74 2.17; H8 -1.54 3.14 2.46; H9 -0.57 2.38 3.75; C10 -2.39 0.51 2.96; H11 -3.23 1.21 2.88; H12 -2.73 -0.48 2.60; H13 -2.12 0.41 4.02; Si(s) -1.63 1.05 0.33; N(l) 1.64 1.66 -0.02; N(l) 0.00 -3.04 -0.06; N(l) -1.52 4.86 0.01"}, "doubts": ["Some of these results are doubtful; see the notes after them."], "notes_on_the_results": {"doubts": ["CH3C(CH3)CH3*, with the layer, moves an atom of the slab by about 1.38 Å, so it doesn't simply lie on the face as that was cut."]}, "run_times": ["a search for a fragment's layers with the learned potential PET-MAD (102 atoms): 2,433 s on 16 vCPUs (AMD EPYC).", "anneals by molecular dynamics, and relaxations with a learned potential, and not DFT (93 atoms): 105 s on one shared H100.", "relaxations with a learned potential, and not DFT, 2 runs (93 to 106 atoms): 2 s each on one shared H100.", "rev-vdW-DF2 relaxation of a slab in our DFT code, 7 runs (93 to 106 atoms): 66 to 133 s each on 16 vCPUs (AMD EPYC).", "rev-vdW-DF2 single point on a slab in our DFT code, with a search for lower electronic states, 4 runs (93 to 106 atoms): 45 to 231 s each on 16 vCPUs (AMD EPYC, Intel Xeon).", "a search for a fragment's poses with the learned potential PET-MAD (97 atoms): 612 s on 16 vCPUs (AMD EPYC).", "a search for a fragment's poses among spectators with the learned potential PET-MAD (106 atoms): 661 s on 16 vCPUs (AMD EPYC).", "r²SCAN+rVV10 single point on a slab in our DFT code, with a search for lower electronic states, 2 runs (93 to 106 atoms): 95 to 119 s each on 16 vCPUs (AMD EPYC).", "optB88-vdW single point on a slab in our DFT code, with a search for lower electronic states, 2 runs (93 to 106 atoms): 130 to 169 s each on 16 vCPUs (Intel Xeon).", "RPBE single point on a slab in our DFT code, with a search for lower electronic states, 2 runs (93 to 106 atoms): 30 to 76 s each on 16 vCPUs (AMD EPYC, Intel Xeon).", "rev-vdW-DF2 force constants of an adsorbate by finite differences in our DFT code, 3 runs (106 atoms): 282 to 413 s each on 16 vCPUs (AMD EPYC)."]}